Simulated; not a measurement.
{"fragment": "MoBr2", "formula": "MoBr2", "face": "hexagonal MoSi₂(10-11)", "about": "Part of a network of reactions for the thermal atomic layer deposition of MoSi2 on itself. The slab was cut from the crystal at rev-vdW-DF2's lattice (a = 4.612, c = 6.600 Å), and is 6.8 Å thick, with its lowest 45% of atoms held and Si outermost. In rev-vdW-DF2 it had the lowest surface energy, by only 0.7%, of 24 endings of 6 low-index faces that aren't polar, each in its smallest cell, at chemical potentials midway between those of the film's equilibria with its two neighbouring solids. In rev-vdW-DF2's tests of this slab with Cl, CO and an adatom, a finer k-mesh than the energies' moved an energy of adsorption by up to 0.02 eV (1.5%), a wider cell (where the site was the same) by 0.02 eV (1.3%), and more held layers by 0.03 eV (2.0%), where the percentages are of those energies' mean size. The solid MoSi2 of a cycle's reactions is the usual form, against which this one's static energy is +0.028 eV an atom in rev-vdW-DF2. The film is taken to be this form of the crystal, though it may grow in another, or be amorphous.", "method": "Plane-wave PAW DFT. rev-vdW-DF2 made the structures and vibrations, from starts that learned potentials proposed, and r²SCAN+rVV10, optB88-vdW and RPBE are single points on those structures. optB88-vdW is close kin to rev-vdW-DF2, so their agreement shows little, and RPBE has no dispersion, so it binds large fragments too weakly. A star marks what is adsorbed. Each fragment is alone in its cell on a clean face, where a film that grows is crowded and rough. Energies are electronic, with no zero-point energy unless they say so. The slab is Mo18Si42, with its lowest 27 atoms held, in a cell of 1.07 nm² by 22.5 Å, with a dipole correction. Its k-mesh is 2×2 shifted for structures and 3×3 for energies, which are extrapolated from a Gaussian smearing of 0.2 eV. Each energy had a search for lower electronic states. rev-vdW-DF2's also tested for a magnet, and the other methods have spin only where it found one. Free molecules and solids were relaxed in rev-vdW-DF2 too, in cells and meshes of their own, and each method has one cutoff for them and the slab. Atoms count as bonded within 1.22 times the sum of their covalent radii plus 0.1 Å, and hollows of different stacking aren't told apart. Wavenumbers are with the slab held still, so by the reduced mass the stretch of a bond to one of its atoms is too low, by up to about half where that atom is much the lighter.", "search": "The learned potential PET-MAD relaxed 112 starts, which were made by docking it at random sites. It then tried 64 changes to the lowest. Another learned potential relaxed 144 more starts. DFT relaxed 5 of the proposed structures.", "known_errors": ["Against 9 binding energies of H, O and small molecules on Ru, Rh and Ir, derived from measurements, the mean absolute error was 0.33 eV (29% of the mean size) in rev-vdW-DF2, 0.49 (43%) in r²SCAN+rVV10, 0.33 (29%) in optB88-vdW and 0.29 (25%) in RPBE. In rev-vdW-DF2, all of them were too strong. RPBE's error is mostly that of NH₃ and two alkanes, which it binds too weakly or not at all. In rev-vdW-DF2, 7 differences between them of over 0.2 eV (0.61 on average) were 25% off, and 100% had the right sign. So rev-vdW-DF2 missed our pass mark (0.2 eV and 25%, with differences under 50% off and 85% right in sign). Trends between faces are barely tested. No measured case had a halogen, a precursor or a large ligand, or was on Mo or a compound.", "In all 26 whole reactions that were checked against tabulated enthalpies (of metal halides, carbonyls and RuO₄), all four methods put the way from the gaseous precursor to the film too far uphill, by a mean 1.6 to 1.9 eV a molecule (47% to 57% of the mean size). Their spread doesn't show this error, and how it's shared among the steps is unknown.", "A random 75 early fragments were searched again, about three times as hard and from another seed. In rev-vdW-DF2 that found a state over 0.1 eV lower (3% of a mean formation energy) in 6 of them, by at most 0.8 eV. The larger ones among them had had about 50 to 65 starts on PET-MAD, where later ones have 112."], "first_starts_that_became_something_else_on_PET-MAD": {"MoBr* + Br*": 14}, "formation_energy_eV": {"reaction": "Mo(solid) + 2 HBr(g) → MoBr2* + H2(g)", "rev-vdW-DF2": -2.21, "r²SCAN+rVV10": -2.55, "optB88-vdW": -2.34, "RPBE": -1.61, "range": "0.94 eV, 43% of their mean size (0.34 eV without RPBE)", "signs": "agree"}, "in_rev-vdW-DF2": {"bonded": "Mo to 2 Mo and 3 Si; Br to 1 Si", "bonds_to_the_slab_Å": {"Mo1–Si(s)": [2.31, 2.4, 2.46], "Mo1–Mo(s)": [2.63, 3.42], "Br3–Si(s)": [2.35]}, "own_bonds_Å": {"Mo1–Br2": 2.47, "Mo1–Br3": 2.9}, "bader_charge_e": -0.61, "bader_charges_e": {"Mo1": 0.43, "Br2": -0.48, "Br3": -0.56}, "work_function_eV": {"clean": 5.07, "with_it": 5.25}, "d_band_centre_of_the_bonded_atoms_when_clean_eV": -0.2, "largest_move_of_a_slab_atom_Å": 0.52, "poses_and_their_eV_above_it_on_the_structures_mesh": [["Mo to 2 Mo and 3 Si; Br to 1 Si", 0.0], ["Mo to 1 Mo and 4 Si", 0.06], ["Mo to 2 Mo and 3 Si; Br to 1 Mo", 0.26], ["Mo to 3 Mo and 3 Si; Br to 1 Mo and 1 Si", 0.28]], "structure_Å": "Mo1 0.00 0.00 0.83; Br2 0.84 -0.64 3.07; Br3 0.67 2.59 1.93; Mo(s) -1.18 -0.83 -2.27; Mo(s) 1.70 -0.38 -1.14; Si(s) -0.23 1.42 -1.16; Si(s) -2.28 0.15 0.07; Si(s) -0.58 -2.11 0.10; Si(s) 0.85 3.68 -0.14"}, "doubts": ["Some of these results are doubtful; see the notes after them."], "notes_on_the_results": {"doubts": ["In DFT 1 of its 5 starts didn't stay whole, and the lowest of those became MoBr* + Br*, so this minimum may be a high and short-lived one, whose energy is no guide to how strongly the face binds it."]}, "run_times": ["a search for a fragment's poses with the learned potential PET-MAD (63 atoms): 433 s on 16 vCPUs (Intel Xeon).", "relaxations with a learned potential, and not DFT (63 atoms): 23 s on one shared H100.", "rev-vdW-DF2 relaxation of a slab, 6 runs (60 to 63 atoms): 35 to 131 s each on 16 vCPUs (AMD EPYC, Intel Xeon).", "rev-vdW-DF2 single point on a slab, with a search for lower electronic states, 4 runs (60 to 63 atoms): 17 to 252 s each on 16 vCPUs (AMD EPYC, Intel Xeon).", "r²SCAN+rVV10 single point on a slab, with a search for lower electronic states, 2 runs (60 to 63 atoms): 61 to 105 s each on 16 vCPUs (AMD EPYC, Intel Xeon).", "optB88-vdW single point on a slab, with a search for lower electronic states, 2 runs (60 to 63 atoms): 33 to 101 s each on 16 vCPUs (Intel Xeon).", "RPBE single point on a slab, with a search for lower electronic states, 2 runs (60 to 63 atoms): 17 to 34 s each on 16 vCPUs (AMD EPYC, Intel Xeon).", "rev-vdW-DF2 force constants of an adsorbate by finite differences in the DFT code (63 atoms): 165 s on 16 vCPUs (AMD EPYC)."]}